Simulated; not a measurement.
{"formula": "BaCoPuSe3", "space_group": "Cmcm", "property": "electric field gradients and quadrupole couplings", "method": {"name": "r²SCAN+rVV10", "program": "dft", "known_error": "In our tests on 74 crystals, none a known magnet or with a U, 83 quadrupole couplings lay typically 10% from the measured ones, but small ones can be far off, and in four salts with nearly degenerate d orbitals Fe's Mössbauer splittings were mostly 1.6 to 3 times too large."}, "notes": ["The gradients are for atoms at rest. Vzz is the tensor's principal value of largest size. A coupling is the size of eQVzz/h, for the isotope's tabulated quadrupole moment Q (Stone, IAEA, INDC(NDS)-0833, 2021). A site's number counts its element's sites in the structure's order.", "Spin–orbit coupling is left out, which can move the gradients at and beside Pu. In our tests it moved some heavy elements' by next to nothing, and Bi's in Bi₂Se₃ by over half.", "The gradients are those of the magnetic state, whose order, uneven filling of the orbitals or slight distortion can give a site a gradient or an asymmetry that the structure's symmetry forbids. Where it makes a site's atoms differ, the largest is given. An NQR line leaves out the hyperfine field of that order, which would split it.", "The remaining notes are on the crystal's structure and ground state.", "A partly filled 5f shell has several states in r²SCAN, and a calculation can end in one that is up to 0.1 eV per atom above the lowest, with another gap and another ranking of the magnetic orders. In our tests, r²SCAN's volumes for metals with moments on plutonium ran from 6% too small to 10% too large.", "The ground state's moments on plutonium are the spins alone, without the orbital moments that spin–orbit coupling brings. The real moments on plutonium, and their order, may be quite different, and in many such metals they vanish.", "DFT can miss strong correlation in the 5f bands of plutonium, so the real states at the Fermi level may be quite different.", "r²SCAN+rVV10 can give a metal moments that are too large, or that the real one lacks, and can choose the wrong order.", "r²SCAN puts the magnetic metals Cr, Fe and Co too low in energy beside many of their compounds, so this crystal's energy above the hull may be too high."], "caution": "Some of these results are doubtful; see the notes after them.", "values": {"sites": {"Ba": {"Vzz_1e21_V_per_m2": -2.19, "asymmetry": 0.94, "isotope": "137Ba", "quadrupole_coupling_size_MHz": 12.5, "highest_NQR_line_MHz": 7.11}, "Co": {"Vzz_1e21_V_per_m2": -2.34, "asymmetry": 0.27, "Vzz_axis": "along b", "isotope": "59Co", "quadrupole_coupling_size_MHz": 23.7, "highest_NQR_line_MHz": 5.05}, "Pu": {"Vzz_1e21_V_per_m2": null}, "Se1": {"Vzz_1e21_V_per_m2": -10.8, "asymmetry": 0.95}, "Se2": {"Vzz_1e21_V_per_m2": 8.8, "asymmetry": 0.09}}}, "structure": {"cell": {"a": 4.234, "b": 13.937, "c": 10.706}, "sites": [["Ba", "4c", 0, 0.2487, 0.25], ["Co", "4c", 0, 0.5206, 0.25], ["Pu", "4a", 0, 0, 0], ["Se", "4c", 0, 0.9277, 0.25], ["Se", "8f", 0, 0.366, 0.5677]], "relaxed_in": "r²SCAN+rVV10", "starting_structure": "a calculated one from the Alexandria database"}, "ground_state": {"method": "r²SCAN+rVV10", "program": "dft", "energy_above_hull_meV_per_atom": 35, "magnetic_order": "ferrimagnetic"}, "notes_on_the_results": {"notes": ["In 10²¹ V/m², Vzz comes out as −5.55 (asymmetry 0.32) at Pu. That isn't given as a value, since the f shell may be partly filled, and this calculation can't be relied on for which of its orbitals are filled.", "By Löwdin's projections, Co's d orbitals hold 7.74 electrons, and dxy + dx²−y² − (dxz + dyz)/2 − dz² is −0.11, with z along the axis of Vzz. These counts move charge from anions to cations, so they compare only between sites with like neighbours, and to about 0.03 electron. A positive imbalance makes Vzz more positive, but uneven p orbitals, which aren't counted, often outweigh it.", "At Ba, Se1 and Se2, a coarser mesh of k-points may change the gradient by up to a quarter, or by 0.04 × 10²¹ V/m² where it is small.", "Where the asymmetry is near 1, Vzz's sign and axis say little.", "The remaining notes are on the crystal's structure and ground state.", "The ground state's bands, in r²SCAN+rVV10, touch or overlap only slightly, and that functional can close a real gap.", "Spin–orbit coupling takes the ground state's density of states at the Fermi level from 0.04 to 0.11 per eV per atom."]}, "run_times": {"this_property": ["r²SCAN+rVV10 single point with electric field gradients, 2 runs (12 atoms, spin-polarised): 56 s (288 k-points) and 5.2 min (600 k-points) on 16 vCPUs.", "r²SCAN+rVV10 single point (12 atoms, 288 k-points, spin-polarised): 3.8 min on 16 vCPUs (Intel Xeon).", "Together these used 2.7 vCPU-hours."]}}